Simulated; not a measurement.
{"formula": "Tl2CuCrSe4", "space_group": "C2/c", "property": "magnetic ground state among collinear orders", "method": {"name": "r²SCAN+rVV10", "program": "dft", "known_error": "On metals of V to Ni other than oxides and halides in our tests, it told rightly whether a magnet has a net moment or is an antiferromagnet in 82 of 96, made strong magnets' net moments 14% too large on average, and gave moments to 13 of 22 that have no magnetic order. Its competing phases and elements may have used any of our builds. Put on one zero, their energies agreed within 0.13 meV per atom in nine of ten, but about one magnetic run in fifty ended in another state."}, "notes": ["The moments are spins alone, and a site's is that within a sphere whose radius is about 0.4 of its atom's shortest bond.", "A label such as Se2 counts that element's sites, in the structure's order.", "The values with spin–orbit coupling rest on a further run, with no atom moved and the spins started along c. All the others leave it out.", "The polarisation is averaged over about 0.1 eV.", "Without a U, r²SCAN+rVV10 can turn an insulating sulfide or selenide with moments into a metal, as r²SCAN did GaV₄S₈ in our tests, though most such metals had no gap in HSE06 either.", "r²SCAN+rVV10 can give a metal moments that are too large, or that the real one lacks, and can choose the wrong order."], "caution": "Some of these results are doubtful; see the notes after them.", "values": {"magnetic_order": "ferromagnetic", "kind_of_order_is_decided_in_this_method": true, "net_moment_μB_per_formula_unit": 1.0, "magnetisation_T": 0.057, "site_moments_μB": {"Cu": -0.11, "Cr": 1.58, "Se2": -0.1, "Se1": -0.09}, "spin_polarisation_at_fermi_level_percent": 100, "whole_band_gap_of_the_insulating_spin_eV": 1.44, "with_spin_orbit": {"sizes_of_spin_moments_μB": {"Cr": 1.58}, "net_spin_moment_μB_per_formula_unit": 1.0}, "without_it_on_the_same_k_points": {"sizes_of_spin_moments_μB": {"Cr": 1.57}, "net_spin_moment_μB_per_formula_unit": 1.0}, "list_of_orders": [{"order": "parallel spins", "energy_meV_per_magnetic_atom": 0}, {"order": "spins opposed in none of the Cr–Cr pairs at 5.61 Å, 1/4 at 6.63 Å and half at 7.17 Å", "energy_meV_per_magnetic_atom": 10.8}, {"order": "spins opposed in none of the Cr–Cr pairs at 5.61 Å, half at 6.63 Å and none at 7.17 Å", "energy_meV_per_magnetic_atom": 17.0}, {"order": "spins opposed in none of the Cr–Cr pairs at 5.61 Å, half at 6.63 Å and all at 7.17 Å", "energy_meV_per_magnetic_atom": 25}, {"order": "spins opposed in all of the Cr–Cr pairs at 5.61 Å, 1/4 at 6.63 Å and half at 7.17 Å", "energy_meV_per_magnetic_atom": 71}]}, "structure": {"cell": {"a": 13.179, "b": 5.583, "c": 12.163, "beta": 113.87}, "sites": [["Tl", "8f", 0.1848, 0.1643, 0.1078], ["Cu", "4e", 0, 0.4386, 0.25], ["Cr", "4e", 0, 0.9369, 0.25], ["Se", "8f", 0.0393, 0.2936, 0.6179], ["Se", "8f", 0.1503, 0.1685, 0.3542]], "relaxed_in": "r²SCAN+rVV10", "starting_structure": "a calculated one from the Alexandria database"}, "ground_state": {"method": "r²SCAN+rVV10", "program": "dft", "energy_above_hull_meV_per_atom": 96}, "notes_on_the_results": {"notes": ["By their coarse meshes of k-points, the list's energies can be several meV off.", "The crystal's relaxation began in space group Fddd with 16 atoms in the primitive cell, and didn't keep that symmetry.", "This is the lowest state found from 13 collinear starts. The list's distances and energies, per Cr, are from rougher runs with fewer k-points, on the structure to which parallel spins first relaxed. With the two compared states relaxed and with the full k-points, the best other state lies 4.7 meV per Cr higher. The best other state turns over less often than the simplest orders do, as with two layers up and two down, or unevenly, as with one spin in four. Against parallel spins, the lowest of the simplest lies at +25 meV per Cr in the rougher runs. The list leaves out further states, from +61 up.", "Parallel spins gain 16.0 meV per Cr by a distortion that changes the crystal's symmetry, to which an opposed order led, and the comparison allows for that.", "It is a half-metal, with its gap in the minority spin."]}}